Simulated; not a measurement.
{"formula": "SrNi12B6", "space_group": "R-3m", "property": "plasma frequency and Fermi velocity", "method": {"name": "r²SCAN", "program": "The DFT code and BoltzTraP2 26.3.1", "known_error": "In our tests on 28 metals, its plasma frequencies missed the measured ones by 13% in the median and were mostly too high, most of all in the magnets Fe and FeSn, at 1.7 and 2.6 times the measured."}, "notes": ["BoltzTraP2 interpolated the bands from 344 irreducible k-points. The sums over the Fermi surface are at 300 K, without spin–orbit coupling. The plasma frequency is Drude's, unscreened. All electrons are taken to have one mean free path λ, which isn't calculated. Correlations that make electrons heavier are left out."], "structure": {"cell": {"a": 9.517, "c": 7.368}, "sites": [["Sr", "3a", 0, 0, 0], ["Ni", "18g", 0.368, 0, 0.5], ["Ni", "18h", 0.0911, 0.9089, 0.3705], ["B", "18h", 0.1414, 0.8586, 0.626]], "relaxed_in": "r²SCAN", "starting_structure": "a measured one from the Crystallography Open Database"}, "values": {"plasma_frequency_eV": 3.18, "rms_fermi_velocity_1e5_m_per_s": 2.9, "resistivity_times_mean_free_path_1e-16_ohm_m2": 14.5, "lowest_plasma_frequency_eV": 3.18, "highest_plasma_frequency_eV": 3.2, "resistivity_times_mean_free_path_along_best_axis_1e-16_ohm_m2": 14.3, "resistivity_times_mean_free_path_along_worst_axis_1e-16_ohm_m2": 14.7}, "ground_state": {"method": "r²SCAN", "program": "dft", "energy_above_hull_meV_per_atom": 0, "magnetic_order": "none"}, "notes_on_the_results": {"notes": ["The plasma frequency is 3.18 eV in the ab plane and 3.20 along c, with a root mean square of 3.18.", "The resistivity times λ is 14.7 × 10⁻¹⁶ Ω m² in the ab plane and 14.3 along c, with a harmonic mean of 14.5."]}, "run_times": {"this_property": ["r²SCAN single point with band energies, 5 runs (19 atoms, 208 k-points): from 10 s (bands at 55 k-points) to 28 s (bands at 320 k-points) on 16 vCPUs (AMD EPYC), summing to 1.7 min.", "BoltzTraP2, band interpolation and Boltzmann transport, 3 runs (19 atoms): from 3 s (7 bands, 55 irreducible k-points) to 4 s (8 bands, 146 irreducible k-points) on 4 vCPUs (Intel Xeon), summing to 10 s.", "Together these used 27 vCPU-minutes."]}}